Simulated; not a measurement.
{"formula": "TaCoAu", "space_group": "Cmcm", "property": "magnetic ground state among collinear orders", "method": {"name": "r²SCAN", "program": "dft", "known_error": "On metals of V to Ni other than oxides and halides in our tests, it told rightly whether a magnet has a net moment or is an antiferromagnet in 82 of 96, made strong magnets' net moments 14% too large on average, and gave moments to 13 of 22 that have no magnetic order. Its competing phases and elements may have used any of our builds. Put on one zero, their energies agreed within 0.13 meV per atom in nine of ten, but about one magnetic run in fifty ended in another state."}, "notes": ["The moments are spins alone, and a site's is that within a sphere whose radius is about 0.4 of its atom's shortest bond.", "The values with spin–orbit coupling rest on a further run, with no atom moved and the spins started along c. All the others leave it out.", "r²SCAN puts the magnetic metals Cr, Fe and Co too low in energy beside many of their compounds, so one that has been made can seem unstable, most of all where that element is among its competing phases.", "Plain r²SCAN's moments in the antiferromagnetic metals that we tested were about right where the measured ones are large, but 1 to 2 μB too high where those are about 2 μB or less. Plain r²SCAN also gives moments, small or large, to many metals that have no magnetic order."], "caution": "Some of these results are doubtful; see the notes after them.", "values": {"magnetic_order": "antiferromagnetic", "kind_of_order_is_decided_in_this_method": true, "net_moment_μB_per_formula_unit": 0.0, "site_moments_μB": {"Ta": [0.03, -0.03], "Co": [1.17, -1.17]}, "with_spin_orbit": {"sizes_of_spin_moments_μB": {"Co": 1.16}}, "without_it_on_the_same_k_points": {"sizes_of_spin_moments_μB": {"Co": 1.18}}, "list_of_orders": [{"order": "the ground state's order (spins opposed in half of the Co–Co pairs at 2.33 Å, none at 3.04 Å and half at 6.96 Å)", "energy_meV_per_magnetic_atom": -11.3}, {"order": "parallel spins", "energy_meV_per_magnetic_atom": 0}, {"order": "spins opposed in none of the Co–Co pairs at 2.33 Å, none at 3.04 Å and all at 6.96 Å", "energy_meV_per_magnetic_atom": 3.2}, {"order": "spins opposed in none of the Co–Co pairs at 2.33 Å, all at 3.04 Å and half at 6.96 Å", "energy_meV_per_magnetic_atom": 27}, {"order": "spins opposed in all of the Co–Co pairs at 2.33 Å, none at 3.04 Å and all at 6.96 Å", "energy_meV_per_magnetic_atom": 29}]}, "structure": {"cell": {"a": 3.038, "b": 15.619, "c": 3.856}, "sites": [["Ta", "4c", 0, 0.0963, 0.25], ["Co", "4c", 0, 0.4581, 0.25], ["Au", "4c", 0, 0.2954, 0.25]], "relaxed_in": "r²SCAN", "starting_structure": "a calculated one from the Alexandria database"}, "ground_state": {"method": "r²SCAN", "program": "dft", "energy_above_hull_meV_per_atom": 71}, "notes_on_the_results": {"notes": ["By their coarse meshes of k-points, the list's energies can be several meV off.", "Spins are opposed in half of the Co–Co pairs at 2.33 Å and in none at 3.04 Å. The spins form (001) layers 1.9 Å apart, two up and two down.", "This is the lowest state found from ten collinear starts. The list's distances and energies, per Co, are from rougher runs with fewer k-points, on the structure relaxed from parallel spins. With the two compared states relaxed and with the full k-points, this state lies 28 meV per Co below parallel spins. The list leaves out further states, from +35 up.", "By our own fit to the orders' energies, the couplings compete. So a non-collinear order, which this search leaves out, may be lower.", "In its magnetic order, a distortion strains the crystal by up to 1.1% and shifts atoms by up to 0.05 Å, which is averaged out in the structure that is given."]}}